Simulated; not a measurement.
{"material": "amorphous Ti₀.₇Zr₀.₃O₂ on GaN", "family": "amorphous insulators on GaN and silicon carbide", "design": {"channel": "GaN", "host": "Ti", "guest": "Zr", "share": 0.3, "nitrogen": 0}, "what": "one periodic stack of amorphous Ti₀.₇Zr₀.₃O₂ and GaN(0001), with two interfaces", "formula": "Ga120Ti25Zr11H18N120O81", "method": "Quenched from the melt with the learned potential PET-MAD, and partly relaxed in r²SCAN with the channel's inner planes held. The barriers use this stack's line-up, HSE06 edges for the channel, and dielectric-dependent PBE0 edges for the vibrating glass. The channel is two mirrored halves, whose backs are capped with hydrogen and face each other across a gap.", "check_against_measurements": {"summary": "Barriers for holes were compared with 18 photoemission values from three groups, mostly of simple oxides on GaN. A change of insulator within one group's values was 0.63 eV off, against 1.03 eV for predicting no change, but among the metal oxides alone it was hardly better than predicting no change. Barriers for electrons failed the same check (1.6 eV off, no better than no change), and oxynitrides, the interface's own dipole and the other properties are unchecked.", "properties": {"barrier for holes": {"bar": "missed, with an error in a change of 0.63 eV, where 0.5 was allowed and predicting no change gives 1.03", "least_change_taken_as_resolved": "0.65 eV"}}, "failed": {"barrier for electrons": "an error in a change of 1.63 eV, against a bar of 0.50 and 1.60 for predicting no change"}}, "known_limit": "Against 12 measured cases on GaN and SiC, ten of this method's conduction edges were within about 0.8 eV, as often high as low. MgO's was about 3 eV too low, and that of an oxide of Al and Ti 1.5 eV too high. So a change in the barrier for electrons between insulators was no better than predicting none.", "caveats": ["By our own rule, a cell is partly crystallised if its cations' strongest Bragg peak is over half a perfect crystal's. Glassy ones have 0.15 to 0.4 of it, and some lie between.", "The hybrid's gaps of these glasses can miss those of real films by about 2 eV either way. Silica's is 9.9 eV against a measured 8.9 (Afanas'ev and Stesmans, 2000), and MgO's barriers on GaN are 2.3 eV for holes and 0.1 for electrons, against a measured 1.2 and 2.8 (Supardan and colleagues, 2019)."], "against_photoemission": "This very pair wasn't compared. In the check's TiO₂ on GaN, the insulator's conduction edge over the channel's valence edge is 0.53 eV above one group's measured value, and the barrier for holes is 0.34 eV above one group's measured value. This design may miss by another amount.", "quench_ps": 13.8, "partly_crystallised": false, "strongest_bragg_peak_of_the_cations": 0.308, "barriers_ev": {"electrons": 0.754, "holes": 0.702}, "r2scan_gap_at_one_k_point_ev": 2.378, "largest_force_left_ev_angstrom": 0.269, "structure_from_learned_potential": {"lattice_angstrom": [[9.567, 5.524, 0.0], [-9.567, 5.524, 0.0], [0.0, 0.0, 45.784]], "sites_fractional": [["Ga", 0.9953, 0.4953, 0.6138], ["Ga", 0.1617, 0.8255, 0.6116], ["Ga", 0.9939, 0.9987, 0.6136], ["Ga", 0.1676, 0.3373, 0.6152], ["Ga", 0.3299, 0.6671, 0.6142], ["Ga", 0.3305, 0.1645, 0.6059], ["Ga", 0.4982, 0.4962, 0.6141], ["Ga", 0.6629, 0.8328, 0.6107], ["Ga", 0.5013, 0.9992, 0.6122], ["Ga", 0.6645, 0.3328, 0.6118], ["Ga", 0.8353, 0.6693, 0.613], ["Ga", 0.8311, 0.1652, 0.6129], ["N", 0.1624, 0.6583, 0.5981], ["N", 0.3306, 0.9968, 0.5991], ["N", 0.1637, 0.1669, 0.6001], ["N", 0.3351, 0.502, 0.5995], ["N", 0.4949, 0.8302, 0.598], ["N", 0.4974, 0.3311, 0.5979], ["N", 0.6649, 0.6643, 0.5997], ["N", 0.8305, 0.9999, 0.5978], ["N", 0.6653, 0.1664, 0.5982], ["N", 0.8318, 0.5012, 0.5988], ["N", 0.0007, 0.8373, 0.5986], ["N", 0.9996, 0.3303, 0.5993], ["Ga", 0.1663, 0.6643, 0.5561], ["Ga", 0.3331, 0.998, 0.5554], ["Ga", 0.1642, 0.167, 0.556], ["Ga", 0.3336, 0.5008, 0.557], ["Ga", 0.4987, 0.832, 0.5559], ["Ga", 0.5014, 0.335, 0.5552], ["Ga", 0.6665, 0.6661, 0.5565], ["Ga", 0.833, 0.0005, 0.5558], ["Ga", 0.667, 0.1666, 0.556], ["Ga", 0.8342, 0.5008, 0.5563], ["Ga", 0.9999, 0.834, 0.5562], ["Ga", 0.0002, 0.3332, 0.5567], ["N", 0.0, 0.5, 0.5421], ["N", 0.1667, 0.8333, 0.5421], ["N", 0.0, 0.0, 0.5421], ["N", 0.1667, 0.3333, 0.5421], ["N", 0.3333, 0.6667, 0.5421], ["N", 0.3333, 0.1667, 0.5421], ["N", 0.5, 0.5, 0.5421], ["N", 0.6667, 0.8333, 0.5421], ["N", 0.5, 0.0, 0.5421], ["N", 0.6667, 0.3333, 0.5421], ["N", 0.8333, 0.6667, 0.5421], ["N", 0.8333, 0.1667, 0.5421], ["Ga", 0.0, 0.5, 0.4994], ["Ga", 0.1667, 0.8333, 0.4994], ["Ga", 0.0, 0.0, 0.4994], ["Ga", 0.1667, 0.3333, 0.4994], ["Ga", 0.3333, 0.6667, 0.4994], ["Ga", 0.3333, 0.1667, 0.4994], ["Ga", 0.5, 0.5, 0.4994], ["Ga", 0.6667, 0.8333, 0.4994], ["Ga", 0.5, 0.0, 0.4994], ["Ga", 0.6667, 0.3333, 0.4994], ["Ga", 0.8333, 0.6667, 0.4994], ["Ga", 0.8333, 0.1667, 0.4994], ["N", 0.1667, 0.6667, 0.4854], ["N", 0.3333, 1.0, 0.4854], ["N", 0.1667, 0.1667, 0.4854], ["N", 0.3333, 0.5, 0.4854], ["N", 0.5, 0.8333, 0.4854], ["N", 0.5, 0.3333, 0.4854], ["N", 0.6667, 0.6667, 0.4854], ["N", 0.8333, 1.0, 0.4854], ["N", 0.6667, 0.1667, 0.4854], ["N", 0.8333, 0.5, 0.4854], ["N", 0.0, 0.8333, 0.4854], ["N", 1.0, 0.3333, 0.4854], ["Ga", 0.1667, 0.6667, 0.4426], ["Ga", 0.3333, 1.0, 0.4426], ["Ga", 0.1667, 0.1667, 0.4426], ["Ga", 0.3333, 0.5, 0.4426], ["Ga", 0.5, 0.8333, 0.4426], ["Ga", 0.5, 0.3333, 0.4426], ["Ga", 0.6667, 0.6667, 0.4426], ["Ga", 0.8333, 1.0, 0.4426], ["Ga", 0.6667, 0.1667, 0.4426], ["Ga", 0.8333, 0.5, 0.4426], ["Ga", 0.0, 0.8333, 0.4426], ["Ga", 1.0, 0.3333, 0.4426], ["N", 0.0, 0.5, 0.4287], ["N", 0.1667, 0.8333, 0.4287], ["N", 0.0, 0.0, 0.4287], ["N", 0.1667, 0.3333, 0.4287], ["N", 0.3333, 0.6667, 0.4287], ["N", 0.3333, 0.1667, 0.4287], ["N", 0.5, 0.5, 0.4287], ["N", 0.6667, 0.8333, 0.4287], ["N", 0.5, 0.0, 0.4287], ["N", 0.6667, 0.3333, 0.4287], ["N", 0.8333, 0.6667, 0.4287], ["N", 0.8333, 0.1667, 0.4287], ["Ga", 0.0, 0.5, 0.3859], ["Ga", 0.1667, 0.8333, 0.3859], ["Ga", 0.0, 0.0, 0.3859], ["Ga", 0.1667, 0.3333, 0.3859], ["Ga", 0.3333, 0.6667, 0.3859], ["Ga", 0.3333, 0.1667, 0.3859], ["Ga", 0.5, 0.5, 0.3859], ["Ga", 0.6667, 0.8333, 0.3859], ["Ga", 0.5, 0.0, 0.3859], ["Ga", 0.6667, 0.3333, 0.3859], ["Ga", 0.8333, 0.6667, 0.3859], ["Ga", 0.8333, 0.1667, 0.3859], ["N", 0.1667, 0.6667, 0.3719], ["N", 0.3333, 1.0, 0.3719], ["N", 0.1667, 0.1667, 0.3719], ["N", 0.3333, 0.5, 0.3719], ["N", 0.5, 0.8333, 0.3719], ["N", 0.5, 0.3333, 0.3719], ["N", 0.6667, 0.6667, 0.3719], ["N", 0.8333, 1.0, 0.3719], ["N", 0.6667, 0.1667, 0.3719], ["N", 0.8333, 0.5, 0.3719], ["N", 0.0, 0.8333, 0.3719], ["N", 1.0, 0.3333, 0.3719], ["H", 0.3333, 1.0, 0.3497], ["H", 0.1667, 0.1667, 0.3497], ["H", 0.3333, 0.5, 0.3497], ["H", 0.5, 0.8333, 0.3497], ["H", 0.6667, 0.6667, 0.3497], ["H", 0.6667, 0.1667, 0.3497], ["H", 0.8333, 0.5, 0.3497], ["H", 0.0, 0.8333, 0.3497], ["H", 1.0, 0.3333, 0.3497], ["Ga", 0.9995, 0.503, 0.0022], ["Ga", 0.1659, 0.832, 0.0002], ["Ga", 0.0001, 0.0005, 0.0], ["Ga", 0.1663, 0.3333, 0.9997], ["Ga", 0.3328, 0.669, 0.0011], ["Ga", 0.3314, 0.1646, 0.9993], ["Ga", 0.4919, 0.4924, 0.9983], ["Ga", 0.6657, 0.8326, 0.0012], ["Ga", 0.5006, 0.9985, 0.0], ["Ga", 0.6626, 0.3296, 0.0004], ["Ga", 0.8283, 0.6649, 0.0], ["Ga", 0.8312, 0.1662, 0.0014], ["N", 0.1662, 0.668, 0.0147], ["N", 0.3334, 0.9975, 0.0137], ["N", 0.1653, 0.1676, 0.0137], ["N", 0.3296, 0.5008, 0.0137], ["N", 0.5, 0.8327, 0.0148], ["N", 0.4962, 0.3297, 0.014], ["N", 0.6587, 0.6607, 0.0136], ["N", 0.8337, 0.0001, 0.0141], ["N", 0.665, 0.1644, 0.0151], ["N", 0.8301, 0.4993, 0.0136], ["N", 0.9984, 0.8317, 0.0139], ["N", 0.9998, 0.3344, 0.0142], ["Ga", 0.1672, 0.6674, 0.0572], ["Ga", 0.3338, 0.9999, 0.0564], ["Ga", 0.1668, 0.167, 0.0564], ["Ga", 0.3332, 0.5001, 0.0564], ["Ga", 0.5002, 0.8337, 0.057], ["Ga", 0.4992, 0.3328, 0.0564], ["Ga", 0.6649, 0.6652, 0.0564], ["Ga", 0.8337, 0.0001, 0.0568], ["Ga", 0.6663, 0.1662, 0.057], ["Ga", 0.8325, 0.4998, 0.0567], ["Ga", 1.0, 0.8331, 0.0565], ["Ga", 0.0005, 0.3333, 0.0568], ["N", 0.0, 0.5, 0.0707], ["N", 0.1667, 0.8333, 0.0707], ["N", 0.0, 0.0, 0.0707], ["N", 0.1667, 0.3333, 0.0707], ["N", 0.3333, 0.6667, 0.0707], ["N", 0.3333, 0.1667, 0.0707], ["N", 0.5, 0.5, 0.0707], ["N", 0.6667, 0.8333, 0.0707], ["N", 0.5, 0.0, 0.0707], ["N", 0.6667, 0.3333, 0.0707], ["N", 0.8333, 0.6667, 0.0707], ["N", 0.8333, 0.1667, 0.0707], ["Ga", 0.0, 0.5, 0.1135], ["Ga", 0.1667, 0.8333, 0.1135], ["Ga", 0.0, 0.0, 0.1135], ["Ga", 0.1667, 0.3333, 0.1135], ["Ga", 0.3333, 0.6667, 0.1135], ["Ga", 0.3333, 0.1667, 0.1135], ["Ga", 0.5, 0.5, 0.1135], ["Ga", 0.6667, 0.8333, 0.1135], ["Ga", 0.5, 0.0, 0.1135], ["Ga", 0.6667, 0.3333, 0.1135], ["Ga", 0.8333, 0.6667, 0.1135], ["Ga", 0.8333, 0.1667, 0.1135], ["N", 0.1667, 0.6667, 0.1274], ["N", 0.3333, 1.0, 0.1274], ["N", 0.1667, 0.1667, 0.1274], ["N", 0.3333, 0.5, 0.1274], ["N", 0.5, 0.8333, 0.1274], ["N", 0.5, 0.3333, 0.1274], ["N", 0.6667, 0.6667, 0.1274], ["N", 0.8333, 1.0, 0.1274], ["N", 0.6667, 0.1667, 0.1274], ["N", 0.8333, 0.5, 0.1274], ["N", 0.0, 0.8333, 0.1274], ["N", 1.0, 0.3333, 0.1274], ["Ga", 0.1667, 0.6667, 0.1702], ["Ga", 0.3333, 1.0, 0.1702], ["Ga", 0.1667, 0.1667, 0.1702], ["Ga", 0.3333, 0.5, 0.1702], ["Ga", 0.5, 0.8333, 0.1702], ["Ga", 0.5, 0.3333, 0.1702], ["Ga", 0.6667, 0.6667, 0.1702], ["Ga", 0.8333, 1.0, 0.1702], ["Ga", 0.6667, 0.1667, 0.1702], ["Ga", 0.8333, 0.5, 0.1702], ["Ga", 0.0, 0.8333, 0.1702], ["Ga", 1.0, 0.3333, 0.1702], ["N", 0.0, 0.5, 0.1842], ["N", 0.1667, 0.8333, 0.1842], ["N", 0.0, 0.0, 0.1842], ["N", 0.1667, 0.3333, 0.1842], ["N", 0.3333, 0.6667, 0.1842], ["N", 0.3333, 0.1667, 0.1842], ["N", 0.5, 0.5, 0.1842], ["N", 0.6667, 0.8333, 0.1842], ["N", 0.5, 0.0, 0.1842], ["N", 0.6667, 0.3333, 0.1842], ["N", 0.8333, 0.6667, 0.1842], ["N", 0.8333, 0.1667, 0.1842], ["Ga", 0.0, 0.5, 0.2269], ["Ga", 0.1667, 0.8333, 0.2269], ["Ga", 0.0, 0.0, 0.2269], ["Ga", 0.1667, 0.3333, 0.2269], ["Ga", 0.3333, 0.6667, 0.2269], ["Ga", 0.3333, 0.1667, 0.2269], ["Ga", 0.5, 0.5, 0.2269], ["Ga", 0.6667, 0.8333, 0.2269], ["Ga", 0.5, 0.0, 0.2269], ["Ga", 0.6667, 0.3333, 0.2269], ["Ga", 0.8333, 0.6667, 0.2269], ["Ga", 0.8333, 0.1667, 0.2269], ["N", 0.1667, 0.6667, 0.2409], ["N", 0.3333, 1.0, 0.2409], ["N", 0.1667, 0.1667, 0.2409], ["N", 0.3333, 0.5, 0.2409], ["N", 0.5, 0.8333, 0.2409], ["N", 0.5, 0.3333, 0.2409], ["N", 0.6667, 0.6667, 0.2409], ["N", 0.8333, 1.0, 0.2409], ["N", 0.6667, 0.1667, 0.2409], ["N", 0.8333, 0.5, 0.2409], ["N", 0.0, 0.8333, 0.2409], ["N", 1.0, 0.3333, 0.2409], ["H", 0.3333, 1.0, 0.2632], ["H", 0.1667, 0.1667, 0.2632], ["H", 0.3333, 0.5, 0.2632], ["H", 0.5, 0.8333, 0.2632], ["H", 0.6667, 0.6667, 0.2632], ["H", 0.6667, 0.1667, 0.2632], ["H", 0.8333, 0.5, 0.2632], ["H", 0.0, 0.8333, 0.2632], ["H", 1.0, 0.3333, 0.2632], ["O", 0.1991, 0.3673, 0.654], ["O", 0.8143, 0.1641, 0.6537], ["O", 0.4806, 0.6392, 0.9257], ["Ti", 0.8137, 0.1914, 0.8359], ["O", 0.4482, 0.1773, 0.7931], ["Zr", 0.1896, 0.6893, 0.9276], ["O", 0.8401, 0.1966, 0.9612], ["O", 0.4924, 0.3046, 0.8533], ["Ti", 0.526, 0.9139, 0.8762], ["O", 0.267, 0.2453, 0.7836], ["O", 0.4243, 0.4296, 0.9617], ["O", 0.0591, 0.6545, 0.8952], ["Ti", 0.8293, 0.8221, 0.9407], ["O", 0.8575, 0.3147, 0.9146], ["Ti", 0.5414, 0.3593, 0.684], ["O", 0.7008, 0.2402, 0.7536], ["Ti", 0.2594, 0.0769, 0.7727], ["O", 0.7467, 0.2812, 0.8626], ["Ti", 0.499, 0.8745, 0.6799], ["O", 0.1873, 0.0767, 0.7351], ["Zr", 0.8267, 0.4675, 0.734], ["O", 0.5436, 0.207, 0.902], ["O", 0.091, 0.8068, 0.8459], ["O", 0.4953, 0.9805, 0.6515], ["O", 0.3766, 0.0329, 0.7471], ["O", 0.6187, 0.9805, 0.9101], ["O", 0.3943, 0.1842, 0.6888], ["Ti", 0.2819, 0.0212, 0.7128], ["O", 0.6766, 0.3372, 0.7028], ["O", 0.5259, 0.9907, 0.9599], ["O", 0.9582, 0.5956, 0.7008], ["O", 0.4684, 0.4643, 0.708], ["O", 0.796, 0.5951, 0.7593], ["Zr", 0.7384, 0.8408, 0.8382], ["Ti", 0.6411, 0.3631, 0.8774], ["Ti", 0.7089, 0.6607, 0.7825], ["O", 0.7318, 0.5844, 0.7035], ["O", 0.2103, 0.9208, 0.8003], ["O", 0.892, 0.1022, 0.7493], ["Ti", 0.2888, 0.8512, 0.828], ["O", 0.8419, 0.7893, 0.8067], ["Zr", 0.3414, 0.5073, 0.6796], ["O", 0.3687, 0.5002, 0.8818], ["O", 0.9791, 0.8424, 0.9149], ["O", 0.8684, 0.2851, 0.7087], ["Ti", 0.5007, 0.8022, 0.7761], ["Ti", 0.8087, 0.9753, 0.6731], ["O", 0.6749, 0.8457, 0.9604], ["Ti", 0.8123, 0.3161, 0.6724], ["O", 0.2073, 0.5392, 0.7076], ["Zr", 0.1628, 0.6966, 0.6849], ["O", 0.5946, 0.4782, 0.9019], ["O", 0.5974, 0.7649, 0.804], ["Ti", 0.5606, 0.1077, 0.7794], ["Ti", 0.0763, 0.9521, 0.8253], ["O", 0.961, 0.4573, 0.6535], ["O", 0.3421, 0.705, 0.9606], ["Ti", 0.5816, 0.6258, 0.8918], ["Zr", 0.3164, 0.417, 0.9275], ["O", 0.2554, 0.6779, 0.8389], ["Ti", 0.7586, 0.1253, 0.7331], ["Zr", 0.9534, 0.4409, 0.88], ["O", 0.2778, 0.1047, 0.9618], ["Zr", 0.9337, 0.7439, 0.8761], ["O", 0.6186, 0.711, 0.7519], ["Ti", 0.6219, 0.6613, 0.7144], ["O", 0.9911, 0.3477, 0.8485], ["O", 0.5911, 0.4938, 0.7988], ["O", 0.6458, 0.2981, 0.9614], ["O", 0.4379, 0.9001, 0.8009], ["O", 0.8065, 0.8374, 0.6992], ["O", 0.9415, 0.9223, 0.8548], ["O", 0.5103, 0.7097, 0.6946], ["O", 0.8251, 0.5261, 0.8732], ["O", 0.9894, 0.9775, 0.9595], ["Ti", 0.1524, 0.9677, 0.9398], ["O", 0.4908, 0.4654, 0.6537], ["O", 0.1428, 0.3305, 0.9583], ["O", 0.7284, 0.7903, 0.9071], ["O", 0.5265, 0.7509, 0.8619], ["O", 0.3738, 0.7904, 0.9061], ["O", 0.013, 0.5221, 0.7529], ["O", 0.6642, 0.863, 0.6507], ["O", 0.599, 0.975, 0.7568], ["O", 0.6574, 0.3278, 0.6517], ["O", 0.1497, 0.7753, 0.649], ["O", 0.122, 0.349, 0.7633], ["O", 0.3336, 0.6613, 0.7644], ["O", 0.924, 0.1461, 0.8097], ["Ti", 0.169, 0.5147, 0.7484], ["Ti", 0.0296, 0.1684, 0.7783], ["O", 0.3507, 0.8605, 0.7004], ["O", 0.3521, 0.4762, 0.8226], ["O", 0.4085, 0.9676, 0.858], ["O", 0.0253, 0.5175, 0.9611], ["O", 0.707, 0.0088, 0.8531], ["Ti", 0.9049, 0.7365, 0.689], ["Ti", 0.5112, 0.8138, 0.9385], ["Ti", 0.3512, 0.5849, 0.8496], ["O", 0.1096, 0.8563, 0.6997], ["O", 0.1352, 0.4744, 0.914], ["O", 0.2755, 0.2397, 0.9066], ["O", 0.1541, 0.8159, 0.9585], ["O", 0.3355, 0.6752, 0.6555], ["O", 0.2252, 0.104, 0.8432], ["Ti", 0.9972, 0.3584, 0.9441], ["O", 0.8636, 0.7033, 0.6522], ["O", 0.8042, 0.6745, 0.9605], ["O", 0.9622, 0.0133, 0.6527], ["O", 0.6765, 0.0035, 0.6997], ["Zr", 0.3357, 0.1357, 0.8817], ["Zr", 0.4191, 0.3363, 0.8131], ["Zr", 0.6566, 0.1691, 0.9354], ["O", 0.6881, 0.1724, 0.8083], ["O", 0.247, 0.9678, 0.9071], ["O", 0.7139, 0.6721, 0.8594], ["O", 0.0622, 0.0186, 0.788]]}, "structure_after_r2scan": {"lattice_angstrom": [[9.567, 5.524, 0.0], [-9.567, 5.524, 0.0], [0.0, 0.0, 45.784]], "sites_fractional": [["Ga", 0.0056, 0.5018, 0.6121], ["Ga", 0.1656, 0.8301, 0.6114], ["Ga", 0.9959, 0.0016, 0.6142], ["Ga", 0.171, 0.3399, 0.6153], ["Ga", 0.3352, 0.6706, 0.6134], ["Ga", 0.3332, 0.1667, 0.6067], ["Ga", 0.5015, 0.4993, 0.6139], ["Ga", 0.6662, 0.8361, 0.611], ["Ga", 0.5035, 0.0015, 0.6122], ["Ga", 0.6698, 0.3355, 0.6134], ["Ga", 0.8372, 0.6708, 0.6147], ["Ga", 0.8355, 0.1706, 0.613], ["N", 0.1694, 0.6654, 0.5974], ["N", 0.334, 0.0002, 0.5987], ["N", 0.1662, 0.1687, 0.6002], ["N", 0.3379, 0.5041, 0.5992], ["N", 0.4992, 0.834, 0.5978], ["N", 0.5023, 0.333, 0.5988], ["N", 0.6683, 0.6674, 0.5998], ["N", 0.8333, 0.0037, 0.5981], ["N", 0.6682, 0.1697, 0.5986], ["N", 0.8364, 0.5036, 0.5996], ["N", 0.0012, 0.8383, 0.5992], ["N", 0.0043, 0.3338, 0.5987], ["Ga", 0.1673, 0.6656, 0.5557], ["Ga", 0.3335, 0.9986, 0.5555], ["Ga", 0.1645, 0.1672, 0.5563], ["Ga", 0.3338, 0.5009, 0.5569], ["Ga", 0.4993, 0.8326, 0.5558], ["Ga", 0.5021, 0.335, 0.5556], ["Ga", 0.6672, 0.6667, 0.5568], ["Ga", 0.8333, 0.001, 0.556], ["Ga", 0.6674, 0.1673, 0.5563], ["Ga", 0.8343, 0.5011, 0.5567], ["Ga", 0.9994, 0.8339, 0.5566], ["Ga", 0.0008, 0.3333, 0.5565], ["N", 0.0, 0.5, 0.5421], ["N", 0.1667, 0.8333, 0.5421], ["N", 0.0, 0.0, 0.5421], ["N", 0.1667, 0.3333, 0.5421], ["N", 0.3333, 0.6667, 0.5421], ["N", 0.3333, 0.1667, 0.5421], ["N", 0.5, 0.5, 0.5421], ["N", 0.6667, 0.8333, 0.5421], ["N", 0.5, 0.0, 0.5421], ["N", 0.6667, 0.3333, 0.5421], ["N", 0.8333, 0.6667, 0.5421], ["N", 0.8333, 0.1667, 0.5421], ["Ga", 0.0, 0.5, 0.4994], ["Ga", 0.1667, 0.8333, 0.4994], ["Ga", 0.0, 0.0, 0.4994], ["Ga", 0.1667, 0.3333, 0.4994], ["Ga", 0.3333, 0.6667, 0.4994], ["Ga", 0.3333, 0.1667, 0.4994], ["Ga", 0.5, 0.5, 0.4994], ["Ga", 0.6667, 0.8333, 0.4994], ["Ga", 0.5, 0.0, 0.4994], ["Ga", 0.6667, 0.3333, 0.4994], ["Ga", 0.8333, 0.6667, 0.4994], ["Ga", 0.8333, 0.1667, 0.4994], ["N", 0.1667, 0.6667, 0.4854], ["N", 0.3333, 1.0, 0.4854], ["N", 0.1667, 0.1667, 0.4854], ["N", 0.3333, 0.5, 0.4854], ["N", 0.5, 0.8333, 0.4854], ["N", 0.5, 0.3333, 0.4854], ["N", 0.6667, 0.6667, 0.4854], ["N", 0.8333, 1.0, 0.4854], ["N", 0.6667, 0.1667, 0.4854], ["N", 0.8333, 0.5, 0.4854], ["N", 0.0, 0.8333, 0.4854], ["N", 1.0, 0.3333, 0.4854], ["Ga", 0.1667, 0.6667, 0.4426], ["Ga", 0.3333, 1.0, 0.4426], ["Ga", 0.1667, 0.1667, 0.4426], ["Ga", 0.3333, 0.5, 0.4426], ["Ga", 0.5, 0.8333, 0.4426], ["Ga", 0.5, 0.3333, 0.4426], ["Ga", 0.6667, 0.6667, 0.4426], ["Ga", 0.8333, 1.0, 0.4426], ["Ga", 0.6667, 0.1667, 0.4426], ["Ga", 0.8333, 0.5, 0.4426], ["Ga", 0.0, 0.8333, 0.4426], ["Ga", 1.0, 0.3333, 0.4426], ["N", 0.0, 0.5, 0.4287], ["N", 0.1667, 0.8333, 0.4287], ["N", 0.0, 0.0, 0.4287], ["N", 0.1667, 0.3333, 0.4287], ["N", 0.3333, 0.6667, 0.4287], ["N", 0.3333, 0.1667, 0.4287], ["N", 0.5, 0.5, 0.4287], ["N", 0.6667, 0.8333, 0.4287], ["N", 0.5, 0.0, 0.4287], ["N", 0.6667, 0.3333, 0.4287], ["N", 0.8333, 0.6667, 0.4287], ["N", 0.8333, 0.1667, 0.4287], ["Ga", 0.0, 0.5, 0.3859], ["Ga", 0.1667, 0.8333, 0.3859], ["Ga", 0.0, 0.0, 0.3859], ["Ga", 0.1667, 0.3333, 0.3859], ["Ga", 0.3333, 0.6667, 0.3859], ["Ga", 0.3333, 0.1667, 0.3859], ["Ga", 0.5, 0.5, 0.3859], ["Ga", 0.6667, 0.8333, 0.3859], ["Ga", 0.5, 0.0, 0.3859], ["Ga", 0.6667, 0.3333, 0.3859], ["Ga", 0.8333, 0.6667, 0.3859], ["Ga", 0.8333, 0.1667, 0.3859], ["N", 0.1667, 0.6667, 0.3719], ["N", 0.3333, 1.0, 0.3719], ["N", 0.1667, 0.1667, 0.3719], ["N", 0.3333, 0.5, 0.3719], ["N", 0.5, 0.8333, 0.3719], ["N", 0.5, 0.3333, 0.3719], ["N", 0.6667, 0.6667, 0.3719], ["N", 0.8333, 1.0, 0.3719], ["N", 0.6667, 0.1667, 0.3719], ["N", 0.8333, 0.5, 0.3719], ["N", 0.0, 0.8333, 0.3719], ["N", 1.0, 0.3333, 0.3719], ["H", 0.3333, 1.0, 0.3497], ["H", 0.1667, 0.1667, 0.3497], ["H", 0.3333, 0.5, 0.3497], ["H", 0.5, 0.8333, 0.3497], ["H", 0.6667, 0.6667, 0.3497], ["H", 0.6667, 0.1667, 0.3497], ["H", 0.8333, 0.5, 0.3497], ["H", 0.0, 0.8333, 0.3497], ["H", 1.0, 0.3333, 0.3497], ["Ga", 0.001, 0.5038, 0.0022], ["Ga", 0.1672, 0.8318, 0.999], ["Ga", 0.9986, 0.999, 0.0002], ["Ga", 0.1654, 0.3329, 0.0005], ["Ga", 0.3358, 0.6696, 0.9996], ["Ga", 0.3296, 0.1632, 0.9982], ["Ga", 0.4931, 0.4931, 0.9996], ["Ga", 0.6641, 0.832, 0.0031], ["Ga", 0.5035, 0.998, 0.9984], ["Ga", 0.6617, 0.329, 0.0003], ["Ga", 0.8279, 0.6641, 0.0004], ["Ga", 0.8319, 0.1674, 0.0011], ["N", 0.169, 0.6694, 0.0141], ["N", 0.3349, 0.9978, 0.0125], ["N", 0.1646, 0.1661, 0.0136], ["N", 0.3298, 0.5008, 0.014], ["N", 0.4988, 0.8332, 0.015], ["N", 0.4946, 0.3277, 0.014], ["N", 0.6599, 0.6608, 0.0145], ["N", 0.8342, 0.0011, 0.0143], ["N", 0.6653, 0.1642, 0.0148], ["N", 0.8306, 0.4986, 0.0136], ["N", 0.9998, 0.8312, 0.0135], ["N", 0.9997, 0.3349, 0.0146], ["Ga", 0.1679, 0.6679, 0.0567], ["Ga", 0.3342, 1.0, 0.0557], ["Ga", 0.1669, 0.1668, 0.0564], ["Ga", 0.333, 0.5006, 0.0564], ["Ga", 0.4993, 0.8338, 0.057], ["Ga", 0.4988, 0.3322, 0.0564], ["Ga", 0.6652, 0.6651, 0.0569], ["Ga", 0.8341, 0.0008, 0.0569], ["Ga", 0.6659, 0.1658, 0.0567], ["Ga", 0.8324, 0.4996, 0.0566], ["Ga", 0.0004, 0.833, 0.0563], ["Ga", 0.0002, 0.3333, 0.0569], ["N", 0.0, 0.5, 0.0707], ["N", 0.1667, 0.8333, 0.0707], ["N", 0.0, 0.0, 0.0707], ["N", 0.1667, 0.3333, 0.0707], ["N", 0.3333, 0.6667, 0.0707], ["N", 0.3333, 0.1667, 0.0707], ["N", 0.5, 0.5, 0.0707], ["N", 0.6667, 0.8333, 0.0707], ["N", 0.5, 0.0, 0.0707], ["N", 0.6667, 0.3333, 0.0707], ["N", 0.8333, 0.6667, 0.0707], ["N", 0.8333, 0.1667, 0.0707], ["Ga", 0.0, 0.5, 0.1135], ["Ga", 0.1667, 0.8333, 0.1135], ["Ga", 0.0, 0.0, 0.1135], ["Ga", 0.1667, 0.3333, 0.1135], ["Ga", 0.3333, 0.6667, 0.1135], ["Ga", 0.3333, 0.1667, 0.1135], ["Ga", 0.5, 0.5, 0.1135], ["Ga", 0.6667, 0.8333, 0.1135], ["Ga", 0.5, 0.0, 0.1135], ["Ga", 0.6667, 0.3333, 0.1135], ["Ga", 0.8333, 0.6667, 0.1135], ["Ga", 0.8333, 0.1667, 0.1135], ["N", 0.1667, 0.6667, 0.1274], ["N", 0.3333, 1.0, 0.1274], ["N", 0.1667, 0.1667, 0.1274], ["N", 0.3333, 0.5, 0.1274], ["N", 0.5, 0.8333, 0.1274], ["N", 0.5, 0.3333, 0.1274], ["N", 0.6667, 0.6667, 0.1274], ["N", 0.8333, 1.0, 0.1274], ["N", 0.6667, 0.1667, 0.1274], ["N", 0.8333, 0.5, 0.1274], ["N", 0.0, 0.8333, 0.1274], ["N", 1.0, 0.3333, 0.1274], ["Ga", 0.1667, 0.6667, 0.1702], ["Ga", 0.3333, 1.0, 0.1702], ["Ga", 0.1667, 0.1667, 0.1702], ["Ga", 0.3333, 0.5, 0.1702], ["Ga", 0.5, 0.8333, 0.1702], ["Ga", 0.5, 0.3333, 0.1702], ["Ga", 0.6667, 0.6667, 0.1702], ["Ga", 0.8333, 1.0, 0.1702], ["Ga", 0.6667, 0.1667, 0.1702], ["Ga", 0.8333, 0.5, 0.1702], ["Ga", 0.0, 0.8333, 0.1702], ["Ga", 1.0, 0.3333, 0.1702], ["N", 0.0, 0.5, 0.1842], ["N", 0.1667, 0.8333, 0.1842], ["N", 0.0, 0.0, 0.1842], ["N", 0.1667, 0.3333, 0.1842], ["N", 0.3333, 0.6667, 0.1842], ["N", 0.3333, 0.1667, 0.1842], ["N", 0.5, 0.5, 0.1842], ["N", 0.6667, 0.8333, 0.1842], ["N", 0.5, 0.0, 0.1842], ["N", 0.6667, 0.3333, 0.1842], ["N", 0.8333, 0.6667, 0.1842], ["N", 0.8333, 0.1667, 0.1842], ["Ga", 0.0, 0.5, 0.2269], ["Ga", 0.1667, 0.8333, 0.2269], ["Ga", 0.0, 0.0, 0.2269], ["Ga", 0.1667, 0.3333, 0.2269], ["Ga", 0.3333, 0.6667, 0.2269], ["Ga", 0.3333, 0.1667, 0.2269], ["Ga", 0.5, 0.5, 0.2269], ["Ga", 0.6667, 0.8333, 0.2269], ["Ga", 0.5, 0.0, 0.2269], ["Ga", 0.6667, 0.3333, 0.2269], ["Ga", 0.8333, 0.6667, 0.2269], ["Ga", 0.8333, 0.1667, 0.2269], ["N", 0.1667, 0.6667, 0.2409], ["N", 0.3333, 1.0, 0.2409], ["N", 0.1667, 0.1667, 0.2409], ["N", 0.3333, 0.5, 0.2409], ["N", 0.5, 0.8333, 0.2409], ["N", 0.5, 0.3333, 0.2409], ["N", 0.6667, 0.6667, 0.2409], ["N", 0.8333, 1.0, 0.2409], ["N", 0.6667, 0.1667, 0.2409], ["N", 0.8333, 0.5, 0.2409], ["N", 0.0, 0.8333, 0.2409], ["N", 1.0, 0.3333, 0.2409], ["H", 0.3333, 1.0, 0.2632], ["H", 0.1667, 0.1667, 0.2632], ["H", 0.3333, 0.5, 0.2632], ["H", 0.5, 0.8333, 0.2632], ["H", 0.6667, 0.6667, 0.2632], ["H", 0.6667, 0.1667, 0.2632], ["H", 0.8333, 0.5, 0.2632], ["H", 0.0, 0.8333, 0.2632], ["H", 1.0, 0.3333, 0.2632], ["O", 0.207, 0.3703, 0.654], ["O", 0.8341, 0.1945, 0.6531], ["O", 0.4508, 0.6191, 0.9185], ["Ti", 0.8276, 0.2107, 0.8337], ["O", 0.4518, 0.196, 0.7902], ["Zr", 0.2096, 0.6933, 0.9274], ["O", 0.8438, 0.2009, 0.961], ["O", 0.5067, 0.3096, 0.8516], ["Ti", 0.5433, 0.9365, 0.8748], ["O", 0.262, 0.2464, 0.779], ["O", 0.4341, 0.4374, 0.9623], ["O", 0.0737, 0.6645, 0.8949], ["Ti", 0.8181, 0.8143, 0.9415], ["O", 0.863, 0.3279, 0.9149], ["Ti", 0.5271, 0.3447, 0.6828], ["O", 0.7086, 0.2442, 0.753], ["Ti", 0.2635, 0.0821, 0.7693], ["O", 0.7607, 0.291, 0.863], ["Ti", 0.4943, 0.8734, 0.6791], ["O", 0.1769, 0.0543, 0.7329], ["Zr", 0.8191, 0.4614, 0.7358], ["O", 0.5495, 0.2138, 0.9009], ["O", 0.1173, 0.8325, 0.8446], ["O", 0.4967, 0.9862, 0.6514], ["O", 0.3867, 0.0423, 0.7445], ["O", 0.6386, 0.9976, 0.9088], ["O", 0.3797, 0.1651, 0.6861], ["Ti", 0.2831, 0.0072, 0.7112], ["O", 0.642, 0.3542, 0.7091], ["O", 0.5364, 0.9937, 0.9587], ["O", 0.9293, 0.5634, 0.6948], ["O", 0.4806, 0.4747, 0.707], ["O", 0.777, 0.534, 0.7719], ["Zr", 0.746, 0.854, 0.838], ["Ti", 0.6537, 0.3743, 0.8755], ["Ti", 0.6958, 0.6318, 0.7831], ["O", 0.7677, 0.6207, 0.7202], ["O", 0.2214, 0.9398, 0.7982], ["O", 0.9052, 0.1138, 0.7442], ["Ti", 0.2993, 0.8676, 0.8272], ["O", 0.8098, 0.7847, 0.8038], ["Zr", 0.3494, 0.5145, 0.6789], ["O", 0.4233, 0.5225, 0.8641], ["O", 0.9558, 0.8344, 0.9138], ["O", 0.8568, 0.3, 0.7081], ["Ti", 0.5008, 0.8139, 0.776], ["Ti", 0.8077, 0.9702, 0.6743], ["O", 0.6695, 0.8368, 0.9631], ["Ti", 0.8461, 0.3504, 0.6711], ["O", 0.2105, 0.5428, 0.7059], ["Zr", 0.1469, 0.679, 0.682], ["O", 0.6128, 0.4899, 0.8996], ["O", 0.55, 0.7498, 0.8093], ["Ti", 0.5653, 0.1228, 0.7801], ["Ti", 0.0993, 0.9806, 0.8242], ["O", 0.0111, 0.4881, 0.6524], ["O", 0.3523, 0.6975, 0.9593], ["Ti", 0.5774, 0.6241, 0.8882], ["Zr", 0.3151, 0.4175, 0.9303], ["O", 0.2813, 0.699, 0.8343], ["Ti", 0.758, 0.1252, 0.7321], ["Zr", 0.9647, 0.4497, 0.8794], ["O", 0.2668, 0.1041, 0.9605], ["Zr", 0.9553, 0.7541, 0.8746], ["O", 0.6075, 0.6995, 0.755], ["Ti", 0.6218, 0.664, 0.7169], ["O", 0.0024, 0.3577, 0.8478], ["O", 0.5665, 0.5056, 0.8067], ["O", 0.6428, 0.2974, 0.9615], ["O", 0.4497, 0.9279, 0.7985], ["O", 0.7983, 0.8326, 0.6986], ["O", 0.9554, 0.9359, 0.8508], ["O", 0.5117, 0.7172, 0.6966], ["O", 0.8433, 0.5405, 0.869], ["O", 0.9801, 0.9692, 0.9597], ["Ti", 0.1408, 0.9628, 0.9391], ["O", 0.4936, 0.4686, 0.6533], ["O", 0.1424, 0.3295, 0.9594], ["O", 0.6883, 0.7949, 0.9126], ["O", 0.5494, 0.7836, 0.8635], ["O", 0.3899, 0.8144, 0.9065], ["O", 0.0261, 0.55, 0.7484], ["O", 0.6636, 0.8661, 0.6507], ["O", 0.6157, 0.9836, 0.7571], ["O", 0.6783, 0.343, 0.6541], ["O", 0.1592, 0.7909, 0.6492], ["O", 0.1247, 0.3641, 0.7604], ["O", 0.3357, 0.6841, 0.7627], ["O", 0.9309, 0.1719, 0.8046], ["Ti", 0.1746, 0.5315, 0.7464], ["Ti", 0.0381, 0.1824, 0.7748], ["O", 0.3424, 0.8545, 0.6991], ["O", 0.3038, 0.4581, 0.8137], ["O", 0.4165, 0.9838, 0.8568], ["O", 0.0293, 0.5198, 0.9614], ["O", 0.7283, 0.0299, 0.8502], ["Ti", 0.9029, 0.7281, 0.6913], ["Ti", 0.5379, 0.8152, 0.9333], ["Ti", 0.392, 0.6131, 0.8336], ["O", 0.0937, 0.8275, 0.7014], ["O", 0.1418, 0.4763, 0.9143], ["O", 0.298, 0.2678, 0.9037], ["O", 0.1593, 0.818, 0.9568], ["O", 0.3452, 0.6805, 0.6546], ["O", 0.2447, 0.1403, 0.8411], ["Ti", 0.999, 0.3628, 0.9438], ["O", 0.8465, 0.691, 0.6543], ["O", 0.7993, 0.6694, 0.961], ["O", 0.9611, 0.014, 0.6531], ["O", 0.6784, 0.009, 0.6985], ["Zr", 0.3516, 0.1519, 0.8813], ["Zr", 0.3912, 0.3304, 0.8144], ["Zr", 0.6617, 0.1747, 0.935], ["O", 0.6905, 0.1938, 0.8086], ["O", 0.2245, 0.9799, 0.904], ["O", 0.743, 0.7078, 0.8639], ["O", 0.0587, 0.0262, 0.7884]]}, "definitions": "The barrier for holes is the channel's valence edge less the insulator's, and that for electrons is the insulator's conduction edge less the channel's. By our own rule, the glass's valence edge passes over one filled level for every 20 anions, which in oxides usually puts it 0.2 to 0.7 eV under the highest, and with nitrogen can put it further. Its conduction edge passes over up to as many empty levels that are spread over fewer than ten atoms.", "run_times": ["r²SCAN and HSE06 on the channel's crystal (4 atoms): 11 s on 16 vCPUs (Intel Xeon).", "melt, quench and vibrations of the glass with PET-MAD, 6 runs (102 atoms): 931 to 2,815 s each on 4 vCPUs (AMD EPYC, Intel Xeon).", "r²SCAN relaxation of the glass in the DFT code, 6 runs (102 atoms): 165 to 732 s each on 16 vCPUs (AMD EPYC, Intel Xeon).", "levels of the glass in the DFT code, once with HSE06 and twice with dielectric-dependent PBE0, 6 runs (102 atoms): 257 to 531 s each on 16 vCPUs (AMD EPYC, Intel Xeon).", "melt and quench of the insulator on the channel with PET-MAD, 10 runs (285 atoms): 976 to 1,726 s each on 16 vCPUs (AMD EPYC, Intel Xeon).", "r²SCAN relaxation of the stack in the DFT code, 10 runs (375 atoms): 345 to 921 s each on 16 vCPUs (AMD EPYC, Intel Xeon)."]}